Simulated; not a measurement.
{"material": "amorphous Ga₀.₈Tm₀.₂O₁.₅ on GaN", "family": "amorphous insulators on GaN and silicon carbide", "design": {"channel": "GaN", "host": "Ga", "guest": "Tm", "share": 0.2, "nitrogen": 0}, "what": "one periodic stack of amorphous Ga₀.₈Tm₀.₂O₁.₅ and GaN(0001), with two interfaces", "formula": "Ga160Tm10H18N120O84", "method": "Quenched from the melt with the learned potential PET-MAD, and partly relaxed in r²SCAN (our DFT code) with the channel's inner planes held. The barriers use this stack's line-up, HSE06 edges for the channel, and dielectric-dependent PBE0 edges for the vibrating glass. The channel is two mirrored halves, whose backs are capped with hydrogen and face each other across a gap.", "check_against_measurements": {"summary": "Barriers for holes were compared with 18 photoemission values from three groups, mostly of simple oxides on GaN. A change of insulator within one group's values was 0.63 eV off, against 1.03 eV for predicting no change, but among the metal oxides alone it was hardly better than predicting no change. Barriers for electrons failed the same check (1.6 eV off, no better than no change), and oxynitrides, the interface's own dipole and the other properties are unchecked.", "properties": {"barrier for holes": {"bar": "missed, with an error in a change of 0.63 eV, where 0.5 was allowed and predicting no change gives 1.03", "least_change_taken_as_resolved": "0.65 eV"}}, "failed": {"barrier for electrons": "an error in a change of 1.63 eV, against a bar of 0.50 and 1.60 for predicting no change"}}, "known_limit": "Against 12 measured cases on GaN and SiC, ten of this method's conduction edges were within about 0.8 eV, as often high as low. MgO's was about 3 eV too low, and that of an oxide of Al and Ti 1.5 eV too high. So a change in the barrier for electrons between insulators was no better than predicting none. Where our DFT code holds a lanthanide's 4f shell in the core, it uses pslibrary's PAW files with an added f projector. That projector was set by agreement with VASP, so a repeat in VASP isn't wholly independent.", "caveats": ["The learned potential treated Tm as Lu. DFT has Tm with its 4f shell in the core, so the edges leave out any 4f levels.", "By our own rule, a cell is partly crystallised if its cations' strongest Bragg peak is over half a perfect crystal's. Glassy ones have 0.15 to 0.4 of it, and some lie between.", "The hybrid's gaps of these glasses can miss those of real films by about 2 eV either way. Silica's is 9.9 eV against a measured 8.9 (Afanas'ev and Stesmans, 2000), and MgO's barriers on GaN are 2.3 eV for holes and 0.1 for electrons, against a measured 1.2 and 2.8 (Supardan and colleagues, 2019)."], "against_photoemission": "This very pair wasn't compared. In the check's Ga₂O₃ on GaN, the insulator's conduction edge over the channel's valence edge is 0.38 eV below one group's measured value, and the barrier for holes is within 0.1 eV of one group's measured value. This design may miss by another amount.", "quench_ps": 14.1, "partly_crystallised": false, "strongest_bragg_peak_of_the_cations": 0.305, "barriers_ev": {"electrons": -0.262, "holes": 2.011}, "r2scan_gap_at_one_k_point_ev": 2.011, "largest_force_left_ev_angstrom": 0.041, "structure_from_learned_potential": {"lattice_angstrom": [[9.567, 5.524, 0.0], [-9.567, 5.524, 0.0], [0.0, 0.0, 46.368]], "sites_fractional": [["Ga", 0.9997, 0.5001, 0.6029], ["Ga", 0.17, 0.835, 0.6057], ["Ga", 0.0045, 0.0006, 0.6065], ["Ga", 0.1692, 0.3352, 0.6041], ["Ga", 0.3367, 0.6698, 0.6046], ["Ga", 0.3376, 0.172, 0.6053], ["Ga", 0.5023, 0.5087, 0.6042], ["Ga", 0.6729, 0.8421, 0.6053], ["Ga", 0.5003, 0.0002, 0.6049], ["Ga", 0.6675, 0.3305, 0.6063], ["Ga", 0.8303, 0.6629, 0.6061], ["Ga", 0.8365, 0.1681, 0.6037], ["N", 0.1689, 0.6677, 0.5909], ["N", 0.3336, 0.0037, 0.5913], ["N", 0.1701, 0.169, 0.5915], ["N", 0.333, 0.5017, 0.5907], ["N", 0.5045, 0.8364, 0.5907], ["N", 0.5038, 0.3396, 0.5917], ["N", 0.6707, 0.6743, 0.5913], ["N", 0.8393, 0.0029, 0.5912], ["N", 0.6685, 0.1662, 0.5912], ["N", 0.831, 0.4971, 0.5908], ["N", 0.9999, 0.8311, 0.5924], ["N", 0.0031, 0.334, 0.5906], ["Ga", 0.1673, 0.6672, 0.5491], ["Ga", 0.3331, 0.0004, 0.5493], ["Ga", 0.1671, 0.1666, 0.5494], ["Ga", 0.3333, 0.5003, 0.5489], ["Ga", 0.501, 0.8339, 0.5491], ["Ga", 0.5008, 0.3342, 0.5496], ["Ga", 0.6677, 0.6681, 0.5493], ["Ga", 0.8342, 0.9999, 0.5492], ["Ga", 0.6667, 0.1668, 0.5492], ["Ga", 0.8323, 0.4994, 0.5491], ["Ga", 0.9999, 0.8328, 0.55], ["Ga", 0.0005, 0.3333, 0.5487], ["N", 0.0, 0.5, 0.5353], ["N", 0.1667, 0.8333, 0.5353], ["N", 0.0, 0.0, 0.5353], ["N", 0.1667, 0.3333, 0.5353], ["N", 0.3333, 0.6667, 0.5353], ["N", 0.3333, 0.1667, 0.5353], ["N", 0.5, 0.5, 0.5353], ["N", 0.6667, 0.8333, 0.5353], ["N", 0.5, 0.0, 0.5353], ["N", 0.6667, 0.3333, 0.5353], ["N", 0.8333, 0.6667, 0.5353], ["N", 0.8333, 0.1667, 0.5353], ["Ga", 0.0, 0.5, 0.4931], ["Ga", 0.1667, 0.8333, 0.4931], ["Ga", 0.0, 0.0, 0.4931], ["Ga", 0.1667, 0.3333, 0.4931], ["Ga", 0.3333, 0.6667, 0.4931], ["Ga", 0.3333, 0.1667, 0.4931], ["Ga", 0.5, 0.5, 0.4931], ["Ga", 0.6667, 0.8333, 0.4931], ["Ga", 0.5, 0.0, 0.4931], ["Ga", 0.6667, 0.3333, 0.4931], ["Ga", 0.8333, 0.6667, 0.4931], ["Ga", 0.8333, 0.1667, 0.4931], ["N", 0.1667, 0.6667, 0.4793], ["N", 0.3333, 1.0, 0.4793], ["N", 0.1667, 0.1667, 0.4793], ["N", 0.3333, 0.5, 0.4793], ["N", 0.5, 0.8333, 0.4793], ["N", 0.5, 0.3333, 0.4793], ["N", 0.6667, 0.6667, 0.4793], ["N", 0.8333, 1.0, 0.4793], ["N", 0.6667, 0.1667, 0.4793], ["N", 0.8333, 0.5, 0.4793], ["N", 0.0, 0.8333, 0.4793], ["N", 1.0, 0.3333, 0.4793], ["Ga", 0.1667, 0.6667, 0.4371], ["Ga", 0.3333, 1.0, 0.4371], ["Ga", 0.1667, 0.1667, 0.4371], ["Ga", 0.3333, 0.5, 0.4371], ["Ga", 0.5, 0.8333, 0.4371], ["Ga", 0.5, 0.3333, 0.4371], ["Ga", 0.6667, 0.6667, 0.4371], ["Ga", 0.8333, 1.0, 0.4371], ["Ga", 0.6667, 0.1667, 0.4371], ["Ga", 0.8333, 0.5, 0.4371], ["Ga", 0.0, 0.8333, 0.4371], ["Ga", 1.0, 0.3333, 0.4371], ["N", 0.0, 0.5, 0.4233], ["N", 0.1667, 0.8333, 0.4233], ["N", 0.0, 0.0, 0.4233], ["N", 0.1667, 0.3333, 0.4233], ["N", 0.3333, 0.6667, 0.4233], ["N", 0.3333, 0.1667, 0.4233], ["N", 0.5, 0.5, 0.4233], ["N", 0.6667, 0.8333, 0.4233], ["N", 0.5, 0.0, 0.4233], ["N", 0.6667, 0.3333, 0.4233], ["N", 0.8333, 0.6667, 0.4233], ["N", 0.8333, 0.1667, 0.4233], ["Ga", 0.0, 0.5, 0.3811], ["Ga", 0.1667, 0.8333, 0.3811], ["Ga", 0.0, 0.0, 0.3811], ["Ga", 0.1667, 0.3333, 0.3811], ["Ga", 0.3333, 0.6667, 0.3811], ["Ga", 0.3333, 0.1667, 0.3811], ["Ga", 0.5, 0.5, 0.3811], ["Ga", 0.6667, 0.8333, 0.3811], ["Ga", 0.5, 0.0, 0.3811], ["Ga", 0.6667, 0.3333, 0.3811], ["Ga", 0.8333, 0.6667, 0.3811], ["Ga", 0.8333, 0.1667, 0.3811], ["N", 0.1667, 0.6667, 0.3673], ["N", 0.3333, 1.0, 0.3673], ["N", 0.1667, 0.1667, 0.3673], ["N", 0.3333, 0.5, 0.3673], ["N", 0.5, 0.8333, 0.3673], ["N", 0.5, 0.3333, 0.3673], ["N", 0.6667, 0.6667, 0.3673], ["N", 0.8333, 1.0, 0.3673], ["N", 0.6667, 0.1667, 0.3673], ["N", 0.8333, 0.5, 0.3673], ["N", 0.0, 0.8333, 0.3673], ["N", 1.0, 0.3333, 0.3673], ["H", 0.3333, 1.0, 0.3453], ["H", 0.1667, 0.1667, 0.3453], ["H", 0.3333, 0.5, 0.3453], ["H", 0.5, 0.8333, 0.3453], ["H", 0.6667, 0.6667, 0.3453], ["H", 0.6667, 0.1667, 0.3453], ["H", 0.8333, 0.5, 0.3453], ["H", 0.0, 0.8333, 0.3453], ["H", 1.0, 0.3333, 0.3453], ["Ga", 0.0059, 0.5023, 0.0005], ["Ga", 0.168, 0.8302, 0.002], ["Ga", 0.0007, 0.001, 0.0002], ["Ga", 0.1613, 0.3262, 0.0011], ["Ga", 0.3319, 0.6617, 0.0006], ["Ga", 0.3424, 0.165, 0.9983], ["Ga", 0.4945, 0.4945, 0.0011], ["Ga", 0.6612, 0.8292, 0.0004], ["Ga", 0.4977, 0.995, 0.9982], ["Ga", 0.6709, 0.3387, 0.9995], ["Ga", 0.8323, 0.6688, 0.0002], ["Ga", 0.8306, 0.165, 0.9985], ["N", 0.1697, 0.6656, 0.0154], ["N", 0.3358, 0.999, 0.0138], ["N", 0.1724, 0.1642, 0.0131], ["N", 0.3291, 0.4939, 0.0144], ["N", 0.4968, 0.8308, 0.0141], ["N", 0.5029, 0.3334, 0.014], ["N", 0.6626, 0.6622, 0.0136], ["N", 0.8306, 0.9969, 0.0133], ["N", 0.6642, 0.1667, 0.0119], ["N", 0.8371, 0.5037, 0.0137], ["N", 0.9995, 0.8339, 0.0139], ["N", 0.9969, 0.3301, 0.014], ["Ga", 0.1672, 0.6664, 0.0566], ["Ga", 0.3344, 0.0005, 0.0557], ["Ga", 0.1682, 0.1662, 0.0556], ["Ga", 0.3328, 0.4994, 0.0563], ["Ga", 0.4993, 0.8334, 0.0559], ["Ga", 0.5003, 0.333, 0.0559], ["Ga", 0.6663, 0.6661, 0.056], ["Ga", 0.833, 0.9998, 0.0556], ["Ga", 0.6662, 0.1665, 0.0549], ["Ga", 0.834, 0.5006, 0.0557], ["Ga", 1.0, 0.8336, 0.056], ["Ga", 0.9993, 0.3328, 0.0559], ["N", 0.0, 0.5, 0.0698], ["N", 0.1667, 0.8333, 0.0698], ["N", 0.0, 0.0, 0.0698], ["N", 0.1667, 0.3333, 0.0698], ["N", 0.3333, 0.6667, 0.0698], ["N", 0.3333, 0.1667, 0.0698], ["N", 0.5, 0.5, 0.0698], ["N", 0.6667, 0.8333, 0.0698], ["N", 0.5, 0.0, 0.0698], ["N", 0.6667, 0.3333, 0.0698], ["N", 0.8333, 0.6667, 0.0698], ["N", 0.8333, 0.1667, 0.0698], ["Ga", 0.0, 0.5, 0.112], ["Ga", 0.1667, 0.8333, 0.112], ["Ga", 0.0, 0.0, 0.112], ["Ga", 0.1667, 0.3333, 0.112], ["Ga", 0.3333, 0.6667, 0.112], ["Ga", 0.3333, 0.1667, 0.112], ["Ga", 0.5, 0.5, 0.112], ["Ga", 0.6667, 0.8333, 0.112], ["Ga", 0.5, 0.0, 0.112], ["Ga", 0.6667, 0.3333, 0.112], ["Ga", 0.8333, 0.6667, 0.112], ["Ga", 0.8333, 0.1667, 0.112], ["N", 0.1667, 0.6667, 0.1258], ["N", 0.3333, 1.0, 0.1258], ["N", 0.1667, 0.1667, 0.1258], ["N", 0.3333, 0.5, 0.1258], ["N", 0.5, 0.8333, 0.1258], ["N", 0.5, 0.3333, 0.1258], ["N", 0.6667, 0.6667, 0.1258], ["N", 0.8333, 1.0, 0.1258], ["N", 0.6667, 0.1667, 0.1258], ["N", 0.8333, 0.5, 0.1258], ["N", 0.0, 0.8333, 0.1258], ["N", 1.0, 0.3333, 0.1258], ["Ga", 0.1667, 0.6667, 0.168], ["Ga", 0.3333, 1.0, 0.168], ["Ga", 0.1667, 0.1667, 0.168], ["Ga", 0.3333, 0.5, 0.168], ["Ga", 0.5, 0.8333, 0.168], ["Ga", 0.5, 0.3333, 0.168], ["Ga", 0.6667, 0.6667, 0.168], ["Ga", 0.8333, 1.0, 0.168], ["Ga", 0.6667, 0.1667, 0.168], ["Ga", 0.8333, 0.5, 0.168], ["Ga", 0.0, 0.8333, 0.168], ["Ga", 1.0, 0.3333, 0.168], ["N", 0.0, 0.5, 0.1818], ["N", 0.1667, 0.8333, 0.1818], ["N", 0.0, 0.0, 0.1818], ["N", 0.1667, 0.3333, 0.1818], ["N", 0.3333, 0.6667, 0.1818], ["N", 0.3333, 0.1667, 0.1818], ["N", 0.5, 0.5, 0.1818], ["N", 0.6667, 0.8333, 0.1818], ["N", 0.5, 0.0, 0.1818], ["N", 0.6667, 0.3333, 0.1818], ["N", 0.8333, 0.6667, 0.1818], ["N", 0.8333, 0.1667, 0.1818], ["Ga", 0.0, 0.5, 0.224], ["Ga", 0.1667, 0.8333, 0.224], ["Ga", 0.0, 0.0, 0.224], ["Ga", 0.1667, 0.3333, 0.224], ["Ga", 0.3333, 0.6667, 0.224], ["Ga", 0.3333, 0.1667, 0.224], ["Ga", 0.5, 0.5, 0.224], ["Ga", 0.6667, 0.8333, 0.224], ["Ga", 0.5, 0.0, 0.224], ["Ga", 0.6667, 0.3333, 0.224], ["Ga", 0.8333, 0.6667, 0.224], ["Ga", 0.8333, 0.1667, 0.224], ["N", 0.1667, 0.6667, 0.2379], ["N", 0.3333, 1.0, 0.2379], ["N", 0.1667, 0.1667, 0.2379], ["N", 0.3333, 0.5, 0.2379], ["N", 0.5, 0.8333, 0.2379], ["N", 0.5, 0.3333, 0.2379], ["N", 0.6667, 0.6667, 0.2379], ["N", 0.8333, 1.0, 0.2379], ["N", 0.6667, 0.1667, 0.2379], ["N", 0.8333, 0.5, 0.2379], ["N", 0.0, 0.8333, 0.2379], ["N", 1.0, 0.3333, 0.2379], ["H", 0.3333, 1.0, 0.2599], ["H", 0.1667, 0.1667, 0.2599], ["H", 0.3333, 0.5, 0.2599], ["H", 0.5, 0.8333, 0.2599], ["H", 0.6667, 0.6667, 0.2599], ["H", 0.6667, 0.1667, 0.2599], ["H", 0.8333, 0.5, 0.2599], ["H", 0.0, 0.8333, 0.2599], ["H", 1.0, 0.3333, 0.2599], ["O", 0.3837, 0.7507, 0.7966], ["Ga", 0.4867, 0.4483, 0.7867], ["Tm", 0.9978, 0.6495, 0.6681], ["O", 0.9291, 0.0363, 0.8466], ["O", 0.4804, 0.9917, 0.6438], ["O", 0.4107, 0.1807, 0.9604], ["O", 0.9279, 0.1338, 0.9047], ["O", 0.7386, 0.865, 0.9163], ["O", 0.8391, 0.1752, 0.7501], ["O", 0.3061, 0.4258, 0.7959], ["O", 0.1488, 0.3094, 0.9605], ["O", 0.9798, 0.8134, 0.6939], ["Ga", 0.1583, 0.0077, 0.7673], ["O", 0.8978, 0.0336, 0.6973], ["Tm", 0.6229, 0.462, 0.6681], ["O", 0.3457, 0.8834, 0.8457], ["O", 0.1706, 0.6414, 0.6879], ["Ga", 0.9735, 0.1482, 0.73], ["O", 0.3078, 0.6213, 0.9615], ["Ga", 0.3031, 0.4293, 0.8717], ["Ga", 0.6984, 0.033, 0.7713], ["O", 0.8592, 0.1769, 0.6439], ["O", 0.2828, 0.9316, 0.914], ["Ga", 0.0692, 0.6762, 0.7595], ["O", 0.9798, 0.6546, 0.9159], ["Tm", 0.1677, 0.8728, 0.8753], ["O", 0.4602, 0.4651, 0.9604], ["Ga", 0.4042, 0.764, 0.7564], ["Ga", 0.0051, 0.3411, 0.6597], ["Ga", 0.6504, 0.5611, 0.8772], ["O", 0.3729, 0.9708, 0.692], ["Ga", 0.5431, 0.0172, 0.8385], ["Ga", 0.8693, 0.4984, 0.9414], ["O", 0.4614, 0.4084, 0.8658], ["O", 0.261, 0.0917, 0.8581], ["Ga", 0.6734, 0.3554, 0.8302], ["Tm", 0.9615, 0.5285, 0.8779], ["O", 0.6343, 0.6503, 0.6926], ["O", 0.9801, 0.3405, 0.6987], ["O", 0.2333, 0.7178, 0.7433], ["O", 0.8582, 0.7591, 0.8041], ["Ga", 0.0337, 0.9903, 0.6821], ["O", 0.6862, 0.1023, 0.6938], ["O", 0.9852, 0.4777, 0.6424], ["O", 0.028, 0.8149, 0.7574], ["O", 0.1661, 0.3407, 0.6459], ["O", 0.1537, 0.2916, 0.85], ["O", 0.8647, 0.285, 0.8627], ["Ga", 0.8705, 0.9413, 0.8871], ["O", 0.9962, 0.0176, 0.7528], ["O", 0.9798, 0.4859, 0.7496], ["O", 0.7331, 0.7002, 0.7433], ["Ga", 0.3879, 0.7582, 0.8729], ["O", 0.6159, 0.0836, 0.8016], ["O", 0.1917, 0.148, 0.6963], ["Ga", 0.3856, 0.5997, 0.8133], ["Ga", 0.5358, 0.581, 0.7272], ["O", 0.0239, 0.9273, 0.8954], ["O", 0.322, 0.1378, 0.7488], ["Ga", 0.5298, 0.3617, 0.9404], ["O", 0.3554, 0.1969, 0.646], ["O", 0.5801, 0.8835, 0.8511], ["O", 0.6818, 0.8643, 0.6468], ["Ga", 0.9621, 0.2287, 0.8417], ["O", 0.6957, 0.2866, 0.758], ["Ga", 0.7999, 0.2016, 0.9018], ["O", 0.6199, 0.067, 0.9103], ["Ga", 0.6891, 0.7052, 0.939], ["O", 0.6115, 0.7871, 0.9619], ["O", 0.8099, 0.6196, 0.6446], ["O", 0.8327, 0.6998, 0.9598], ["O", 0.2904, 0.9727, 0.7903], ["O", 0.49, 0.9649, 0.9583], ["O", 0.8325, 0.1546, 0.9593], ["Ga", 0.2685, 0.2792, 0.6664], ["O", 0.1699, 0.8278, 0.9631], ["O", 0.836, 0.4484, 0.8082], ["Tm", 0.2224, 0.7124, 0.9322], ["Ga", 0.379, 0.2582, 0.7184], ["Ga", 0.9268, 0.6482, 0.8164], ["Ga", 0.4362, 0.2269, 0.8715], ["Ga", 0.8113, 0.6939, 0.7089], ["O", 0.487, 0.2352, 0.9092], ["O", 0.5349, 0.2586, 0.699], ["O", 0.744, 0.7448, 0.8666], ["O", 0.5307, 0.9514, 0.7481], ["O", 0.1288, 0.3084, 0.745], ["O", 0.3656, 0.6901, 0.6437], ["Tm", 0.7159, 0.8165, 0.8268], ["Ga", 0.316, 0.8027, 0.6672], ["O", 0.5059, 0.5379, 0.6435], ["O", 0.7422, 0.9063, 0.7838], ["O", 0.6289, 0.5431, 0.9168], ["O", 0.8058, 0.5229, 0.7], ["O", 0.5594, 0.6174, 0.8069], ["Tm", 0.1692, 0.5143, 0.7216], ["Ga", 0.985, 0.1575, 0.9437], ["O", 0.9785, 0.2835, 0.802], ["O", 0.4987, 0.4209, 0.7479], ["O", 0.1466, 0.128, 0.7992], ["O", 0.1717, 0.8125, 0.6449], ["Ga", 0.4772, 0.1342, 0.665], ["Ga", 0.1327, 0.2794, 0.7838], ["Ga", 0.8608, 0.8388, 0.7675], ["O", 0.3939, 0.404, 0.6947], ["O", 0.1907, 0.6752, 0.8843], ["Ga", 0.4449, 0.0682, 0.9318], ["O", 0.6936, 0.3952, 0.9598], ["O", 0.2597, 0.4449, 0.9076], ["O", 0.5272, 0.324, 0.8047], ["Ga", 0.3024, 0.4675, 0.945], ["O", 0.6367, 0.2988, 0.6456], ["O", 0.5602, 0.1872, 0.8505], ["Ga", 0.52, 0.9592, 0.7069], ["Ga", 0.7716, 0.0295, 0.6692], ["Tm", 0.7701, 0.3141, 0.7145], ["O", 0.0208, 0.5269, 0.9616], ["Tm", 0.4917, 0.157, 0.7753], ["Ga", 0.8708, 0.3482, 0.7774], ["O", 0.0935, 0.671, 0.7994], ["O", 0.0086, 0.7079, 0.8509], ["O", 0.0219, 0.0217, 0.6448], ["O", 0.7439, 0.4825, 0.8597], ["O", 0.4767, 0.7888, 0.6925], ["Ga", 0.5938, 0.9059, 0.9315], ["Ga", 0.2644, 0.8191, 0.8095], ["Ga", 0.5255, 0.7018, 0.663], ["Tm", 0.0291, 0.8558, 0.9383], ["O", 0.3547, 0.5962, 0.8519], ["Ga", 0.1332, 0.1187, 0.839], ["O", 0.4357, 0.7741, 0.911], ["O", 0.0089, 0.016, 0.9598], ["O", 0.3999, 0.6102, 0.7414], ["O", 0.8514, 0.3792, 0.912]]}, "structure_after_r2scan": {"lattice_angstrom": [[9.567, 5.524, 0.0], [-9.567, 5.524, 0.0], [0.0, 0.0, 46.368]], "sites_fractional": [["Ga", 0.9993, 0.4995, 0.603], ["Ga", 0.1687, 0.8343, 0.6057], ["Ga", 0.0043, 0.0003, 0.6065], ["Ga", 0.1685, 0.3348, 0.6042], ["Ga", 0.3359, 0.6695, 0.6047], ["Ga", 0.3371, 0.1716, 0.6054], ["Ga", 0.5019, 0.5087, 0.6041], ["Ga", 0.6721, 0.8413, 0.6053], ["Ga", 0.4996, 0.9996, 0.6048], ["Ga", 0.6668, 0.3299, 0.6065], ["Ga", 0.829, 0.6615, 0.6061], ["Ga", 0.8357, 0.1674, 0.6036], ["N", 0.1685, 0.6673, 0.591], ["N", 0.333, 0.0033, 0.5915], ["N", 0.1699, 0.169, 0.5916], ["N", 0.3324, 0.5016, 0.5909], ["N", 0.5039, 0.8359, 0.5908], ["N", 0.5035, 0.3395, 0.5918], ["N", 0.6703, 0.6741, 0.5913], ["N", 0.839, 0.0025, 0.5914], ["N", 0.668, 0.1659, 0.5913], ["N", 0.8306, 0.4962, 0.5908], ["N", 0.9989, 0.8306, 0.5925], ["N", 0.0025, 0.3334, 0.5906], ["Ga", 0.1673, 0.6672, 0.5491], ["Ga", 0.333, 0.0004, 0.5494], ["Ga", 0.1672, 0.1667, 0.5494], ["Ga", 0.3332, 0.5003, 0.5489], ["Ga", 0.5009, 0.8339, 0.5491], ["Ga", 0.5008, 0.3342, 0.5496], ["Ga", 0.6678, 0.6682, 0.5493], ["Ga", 0.8341, 0.9998, 0.5493], ["Ga", 0.6666, 0.1669, 0.5492], ["Ga", 0.8322, 0.4993, 0.5492], ["Ga", 0.9996, 0.8327, 0.55], ["Ga", 0.0005, 0.3333, 0.5487], ["N", 0.0, 0.5, 0.5353], ["N", 0.1667, 0.8333, 0.5353], ["N", 0.0, 0.0, 0.5353], ["N", 0.1667, 0.3333, 0.5353], ["N", 0.3333, 0.6667, 0.5353], ["N", 0.3333, 0.1667, 0.5353], ["N", 0.5, 0.5, 0.5353], ["N", 0.6667, 0.8333, 0.5353], ["N", 0.5, 0.0, 0.5353], ["N", 0.6667, 0.3333, 0.5353], ["N", 0.8333, 0.6667, 0.5353], ["N", 0.8333, 0.1667, 0.5353], ["Ga", 0.0, 0.5, 0.4931], ["Ga", 0.1667, 0.8333, 0.4931], ["Ga", 0.0, 0.0, 0.4931], ["Ga", 0.1667, 0.3333, 0.4931], ["Ga", 0.3333, 0.6667, 0.4931], ["Ga", 0.3333, 0.1667, 0.4931], ["Ga", 0.5, 0.5, 0.4931], ["Ga", 0.6667, 0.8333, 0.4931], ["Ga", 0.5, 0.0, 0.4931], ["Ga", 0.6667, 0.3333, 0.4931], ["Ga", 0.8333, 0.6667, 0.4931], ["Ga", 0.8333, 0.1667, 0.4931], ["N", 0.1667, 0.6667, 0.4793], ["N", 0.3333, 1.0, 0.4793], ["N", 0.1667, 0.1667, 0.4793], ["N", 0.3333, 0.5, 0.4793], ["N", 0.5, 0.8333, 0.4793], ["N", 0.5, 0.3333, 0.4793], ["N", 0.6667, 0.6667, 0.4793], ["N", 0.8333, 1.0, 0.4793], ["N", 0.6667, 0.1667, 0.4793], ["N", 0.8333, 0.5, 0.4793], ["N", 0.0, 0.8333, 0.4793], ["N", 1.0, 0.3333, 0.4793], ["Ga", 0.1667, 0.6667, 0.4371], ["Ga", 0.3333, 1.0, 0.4371], ["Ga", 0.1667, 0.1667, 0.4371], ["Ga", 0.3333, 0.5, 0.4371], ["Ga", 0.5, 0.8333, 0.4371], ["Ga", 0.5, 0.3333, 0.4371], ["Ga", 0.6667, 0.6667, 0.4371], ["Ga", 0.8333, 1.0, 0.4371], ["Ga", 0.6667, 0.1667, 0.4371], ["Ga", 0.8333, 0.5, 0.4371], ["Ga", 0.0, 0.8333, 0.4371], ["Ga", 1.0, 0.3333, 0.4371], ["N", 0.0, 0.5, 0.4233], ["N", 0.1667, 0.8333, 0.4233], ["N", 0.0, 0.0, 0.4233], ["N", 0.1667, 0.3333, 0.4233], ["N", 0.3333, 0.6667, 0.4233], ["N", 0.3333, 0.1667, 0.4233], ["N", 0.5, 0.5, 0.4233], ["N", 0.6667, 0.8333, 0.4233], ["N", 0.5, 0.0, 0.4233], ["N", 0.6667, 0.3333, 0.4233], ["N", 0.8333, 0.6667, 0.4233], ["N", 0.8333, 0.1667, 0.4233], ["Ga", 0.0, 0.5, 0.3811], ["Ga", 0.1667, 0.8333, 0.3811], ["Ga", 0.0, 0.0, 0.3811], ["Ga", 0.1667, 0.3333, 0.3811], ["Ga", 0.3333, 0.6667, 0.3811], ["Ga", 0.3333, 0.1667, 0.3811], ["Ga", 0.5, 0.5, 0.3811], ["Ga", 0.6667, 0.8333, 0.3811], ["Ga", 0.5, 0.0, 0.3811], ["Ga", 0.6667, 0.3333, 0.3811], ["Ga", 0.8333, 0.6667, 0.3811], ["Ga", 0.8333, 0.1667, 0.3811], ["N", 0.1667, 0.6667, 0.3673], ["N", 0.3333, 1.0, 0.3673], ["N", 0.1667, 0.1667, 0.3673], ["N", 0.3333, 0.5, 0.3673], ["N", 0.5, 0.8333, 0.3673], ["N", 0.5, 0.3333, 0.3673], ["N", 0.6667, 0.6667, 0.3673], ["N", 0.8333, 1.0, 0.3673], ["N", 0.6667, 0.1667, 0.3673], ["N", 0.8333, 0.5, 0.3673], ["N", 0.0, 0.8333, 0.3673], ["N", 1.0, 0.3333, 0.3673], ["H", 0.3333, 1.0, 0.3453], ["H", 0.1667, 0.1667, 0.3453], ["H", 0.3333, 0.5, 0.3453], ["H", 0.5, 0.8333, 0.3453], ["H", 0.6667, 0.6667, 0.3453], ["H", 0.6667, 0.1667, 0.3453], ["H", 0.8333, 0.5, 0.3453], ["H", 0.0, 0.8333, 0.3453], ["H", 1.0, 0.3333, 0.3453], ["Ga", 0.0039, 0.5023, 0.0001], ["Ga", 0.1663, 0.8301, 0.0022], ["Ga", 0.9987, 0.0013, 0.0004], ["Ga", 0.1597, 0.3262, 0.0011], ["Ga", 0.3303, 0.6616, 0.0006], ["Ga", 0.3408, 0.1649, 0.9987], ["Ga", 0.4923, 0.494, 0.0011], ["Ga", 0.6593, 0.8291, 0.0005], ["Ga", 0.4956, 0.9948, 0.9982], ["Ga", 0.6688, 0.3391, 0.9996], ["Ga", 0.8312, 0.6692, 0.0001], ["Ga", 0.8282, 0.165, 0.9989], ["N", 0.168, 0.6651, 0.0153], ["N", 0.3342, 0.9988, 0.014], ["N", 0.171, 0.1643, 0.0132], ["N", 0.3276, 0.4939, 0.0144], ["N", 0.4953, 0.8309, 0.0141], ["N", 0.5012, 0.3335, 0.0142], ["N", 0.6612, 0.6621, 0.0135], ["N", 0.8288, 0.9969, 0.0134], ["N", 0.662, 0.1668, 0.0121], ["N", 0.8358, 0.5041, 0.0136], ["N", 0.9979, 0.8342, 0.0139], ["N", 0.9956, 0.3306, 0.0139], ["Ga", 0.1669, 0.6662, 0.0565], ["Ga", 0.3343, 0.0004, 0.0558], ["Ga", 0.168, 0.1663, 0.0557], ["Ga", 0.3325, 0.4994, 0.0563], ["Ga", 0.499, 0.8334, 0.0559], ["Ga", 0.5002, 0.3331, 0.056], ["Ga", 0.6661, 0.6661, 0.0559], ["Ga", 0.8327, 0.9998, 0.0557], ["Ga", 0.6658, 0.1665, 0.055], ["Ga", 0.8339, 0.5007, 0.0557], ["Ga", 0.9996, 0.8336, 0.056], ["Ga", 0.9991, 0.3331, 0.0559], ["N", 0.0, 0.5, 0.0698], ["N", 0.1667, 0.8333, 0.0698], ["N", 0.0, 0.0, 0.0698], ["N", 0.1667, 0.3333, 0.0698], ["N", 0.3333, 0.6667, 0.0698], ["N", 0.3333, 0.1667, 0.0698], ["N", 0.5, 0.5, 0.0698], ["N", 0.6667, 0.8333, 0.0698], ["N", 0.5, 0.0, 0.0698], ["N", 0.6667, 0.3333, 0.0698], ["N", 0.8333, 0.6667, 0.0698], ["N", 0.8333, 0.1667, 0.0698], ["Ga", 0.0, 0.5, 0.112], ["Ga", 0.1667, 0.8333, 0.112], ["Ga", 0.0, 0.0, 0.112], ["Ga", 0.1667, 0.3333, 0.112], ["Ga", 0.3333, 0.6667, 0.112], ["Ga", 0.3333, 0.1667, 0.112], ["Ga", 0.5, 0.5, 0.112], ["Ga", 0.6667, 0.8333, 0.112], ["Ga", 0.5, 0.0, 0.112], ["Ga", 0.6667, 0.3333, 0.112], ["Ga", 0.8333, 0.6667, 0.112], ["Ga", 0.8333, 0.1667, 0.112], ["N", 0.1667, 0.6667, 0.1258], ["N", 0.3333, 1.0, 0.1258], ["N", 0.1667, 0.1667, 0.1258], ["N", 0.3333, 0.5, 0.1258], ["N", 0.5, 0.8333, 0.1258], ["N", 0.5, 0.3333, 0.1258], ["N", 0.6667, 0.6667, 0.1258], ["N", 0.8333, 1.0, 0.1258], ["N", 0.6667, 0.1667, 0.1258], ["N", 0.8333, 0.5, 0.1258], ["N", 0.0, 0.8333, 0.1258], ["N", 1.0, 0.3333, 0.1258], ["Ga", 0.1667, 0.6667, 0.168], ["Ga", 0.3333, 1.0, 0.168], ["Ga", 0.1667, 0.1667, 0.168], ["Ga", 0.3333, 0.5, 0.168], ["Ga", 0.5, 0.8333, 0.168], ["Ga", 0.5, 0.3333, 0.168], ["Ga", 0.6667, 0.6667, 0.168], ["Ga", 0.8333, 1.0, 0.168], ["Ga", 0.6667, 0.1667, 0.168], ["Ga", 0.8333, 0.5, 0.168], ["Ga", 0.0, 0.8333, 0.168], ["Ga", 1.0, 0.3333, 0.168], ["N", 0.0, 0.5, 0.1818], ["N", 0.1667, 0.8333, 0.1818], ["N", 0.0, 0.0, 0.1818], ["N", 0.1667, 0.3333, 0.1818], ["N", 0.3333, 0.6667, 0.1818], ["N", 0.3333, 0.1667, 0.1818], ["N", 0.5, 0.5, 0.1818], ["N", 0.6667, 0.8333, 0.1818], ["N", 0.5, 0.0, 0.1818], ["N", 0.6667, 0.3333, 0.1818], ["N", 0.8333, 0.6667, 0.1818], ["N", 0.8333, 0.1667, 0.1818], ["Ga", 0.0, 0.5, 0.224], ["Ga", 0.1667, 0.8333, 0.224], ["Ga", 0.0, 0.0, 0.224], ["Ga", 0.1667, 0.3333, 0.224], ["Ga", 0.3333, 0.6667, 0.224], ["Ga", 0.3333, 0.1667, 0.224], ["Ga", 0.5, 0.5, 0.224], ["Ga", 0.6667, 0.8333, 0.224], ["Ga", 0.5, 0.0, 0.224], ["Ga", 0.6667, 0.3333, 0.224], ["Ga", 0.8333, 0.6667, 0.224], ["Ga", 0.8333, 0.1667, 0.224], ["N", 0.1667, 0.6667, 0.2379], ["N", 0.3333, 1.0, 0.2379], ["N", 0.1667, 0.1667, 0.2379], ["N", 0.3333, 0.5, 0.2379], ["N", 0.5, 0.8333, 0.2379], ["N", 0.5, 0.3333, 0.2379], ["N", 0.6667, 0.6667, 0.2379], ["N", 0.8333, 1.0, 0.2379], ["N", 0.6667, 0.1667, 0.2379], ["N", 0.8333, 0.5, 0.2379], ["N", 0.0, 0.8333, 0.2379], ["N", 1.0, 0.3333, 0.2379], ["H", 0.3333, 1.0, 0.2599], ["H", 0.1667, 0.1667, 0.2599], ["H", 0.3333, 0.5, 0.2599], ["H", 0.5, 0.8333, 0.2599], ["H", 0.6667, 0.6667, 0.2599], ["H", 0.6667, 0.1667, 0.2599], ["H", 0.8333, 0.5, 0.2599], ["H", 0.0, 0.8333, 0.2599], ["H", 1.0, 0.3333, 0.2599], ["O", 0.3747, 0.7491, 0.7969], ["Ga", 0.4774, 0.4465, 0.7867], ["Tm", 0.9926, 0.6471, 0.6684], ["O", 0.918, 0.0367, 0.8471], ["O", 0.4793, 0.9918, 0.6438], ["O", 0.4072, 0.1793, 0.9607], ["O", 0.9207, 0.1364, 0.9052], ["O", 0.7333, 0.8659, 0.9164], ["O", 0.8317, 0.1747, 0.7492], ["O", 0.2957, 0.4217, 0.796], ["O", 0.1432, 0.3086, 0.9606], ["O", 0.9735, 0.8115, 0.694], ["Ga", 0.1509, 0.0087, 0.7673], ["O", 0.891, 0.0314, 0.697], ["Tm", 0.6156, 0.4592, 0.6684], ["O", 0.3375, 0.8848, 0.8455], ["O", 0.1672, 0.64, 0.6881], ["Ga", 0.9679, 0.1498, 0.7292], ["O", 0.3026, 0.6199, 0.9616], ["Ga", 0.2944, 0.4288, 0.8718], ["Ga", 0.6933, 0.0362, 0.7713], ["O", 0.8567, 0.1754, 0.6439], ["O", 0.2715, 0.9309, 0.9145], ["Ga", 0.0633, 0.6775, 0.7595], ["O", 0.9784, 0.6587, 0.9155], ["Tm", 0.1611, 0.8728, 0.8749], ["O", 0.452, 0.46, 0.9607], ["Ga", 0.3994, 0.7665, 0.7568], ["Ga", 0.0022, 0.3393, 0.6597], ["Ga", 0.6416, 0.5608, 0.8776], ["O", 0.3683, 0.967, 0.6918], ["Ga", 0.5348, 0.0174, 0.8386], ["Ga", 0.8631, 0.5052, 0.9414], ["O", 0.4527, 0.408, 0.8665], ["O", 0.2535, 0.0935, 0.8583], ["Ga", 0.6651, 0.3559, 0.8304], ["Tm", 0.953, 0.528, 0.8775], ["O", 0.6296, 0.6478, 0.6933], ["O", 0.9771, 0.3383, 0.6989], ["O", 0.2274, 0.7172, 0.7438], ["O", 0.8503, 0.7609, 0.8044], ["Ga", 0.0272, 0.9881, 0.6822], ["O", 0.6806, 0.1019, 0.6935], ["O", 0.9844, 0.477, 0.6425], ["O", 0.0213, 0.8159, 0.7578], ["O", 0.1631, 0.3391, 0.6459], ["O", 0.1436, 0.2912, 0.8505], ["O", 0.858, 0.2872, 0.8632], ["Ga", 0.8646, 0.9456, 0.8872], ["O", 0.9895, 0.0197, 0.7528], ["O", 0.9745, 0.4863, 0.7499], ["O", 0.7289, 0.7006, 0.7439], ["Ga", 0.3809, 0.7572, 0.8727], ["O", 0.6089, 0.0831, 0.8019], ["O", 0.1833, 0.1455, 0.697], ["Ga", 0.3746, 0.5961, 0.813], ["Ga", 0.5354, 0.5875, 0.7284], ["O", 0.0179, 0.9309, 0.8947], ["O", 0.3142, 0.1427, 0.7496], ["Ga", 0.5244, 0.3602, 0.9405], ["O", 0.3539, 0.1963, 0.6462], ["O", 0.57, 0.8827, 0.8515], ["O", 0.6792, 0.864, 0.6469], ["Ga", 0.9525, 0.2288, 0.8418], ["O", 0.6914, 0.2879, 0.7588], ["Ga", 0.7924, 0.2049, 0.9026], ["O", 0.6132, 0.0668, 0.9105], ["Ga", 0.688, 0.7074, 0.9391], ["O", 0.608, 0.7862, 0.962], ["O", 0.8056, 0.616, 0.6445], ["O", 0.8323, 0.7001, 0.9595], ["O", 0.2832, 0.9723, 0.79], ["O", 0.4833, 0.9624, 0.9583], ["O", 0.8267, 0.1541, 0.9597], ["Ga", 0.26, 0.2714, 0.6664], ["O", 0.1657, 0.8266, 0.9634], ["O", 0.8287, 0.4493, 0.8088], ["Tm", 0.2144, 0.7086, 0.9323], ["Ga", 0.3742, 0.2598, 0.7185], ["Ga", 0.9192, 0.65, 0.8163], ["Ga", 0.4289, 0.2272, 0.8717], ["Ga", 0.8065, 0.6915, 0.7095], ["O", 0.4783, 0.2334, 0.9094], ["O", 0.5308, 0.2556, 0.6999], ["O", 0.7326, 0.7433, 0.8668], ["O", 0.5248, 0.9536, 0.7483], ["O", 0.1224, 0.3081, 0.7451], ["O", 0.3635, 0.6912, 0.644], ["Tm", 0.7056, 0.8152, 0.8268], ["Ga", 0.3106, 0.801, 0.6671], ["O", 0.5067, 0.5417, 0.6433], ["O", 0.7344, 0.9073, 0.7837], ["O", 0.6256, 0.5437, 0.9173], ["O", 0.8016, 0.5217, 0.7003], ["O", 0.5493, 0.6161, 0.8068], ["Tm", 0.1664, 0.5144, 0.7221], ["Ga", 0.9788, 0.1577, 0.944], ["O", 0.9696, 0.2834, 0.8022], ["O", 0.4926, 0.4227, 0.7478], ["O", 0.1349, 0.1247, 0.7999], ["O", 0.1668, 0.8099, 0.6449], ["Ga", 0.4759, 0.1332, 0.6652], ["Ga", 0.1225, 0.2755, 0.7838], ["Ga", 0.855, 0.8419, 0.7678], ["O", 0.3886, 0.3998, 0.6936], ["O", 0.1846, 0.6756, 0.8838], ["Ga", 0.4367, 0.0659, 0.932], ["O", 0.6883, 0.3977, 0.9603], ["O", 0.2545, 0.4473, 0.9078], ["O", 0.5204, 0.3241, 0.8047], ["Ga", 0.2975, 0.4662, 0.9452], ["O", 0.6345, 0.2979, 0.6459], ["O", 0.552, 0.1872, 0.8506], ["Ga", 0.5161, 0.9575, 0.707], ["Ga", 0.7652, 0.0286, 0.6691], ["Tm", 0.766, 0.312, 0.7151], ["O", 0.0145, 0.5278, 0.9612], ["Tm", 0.4845, 0.1567, 0.7751], ["Ga", 0.8651, 0.3521, 0.778], ["O", 0.0855, 0.6714, 0.7995], ["O", 0.9987, 0.7082, 0.8509], ["O", 0.0267, 0.0247, 0.6449], ["O", 0.7341, 0.4809, 0.8602], ["O", 0.4769, 0.7872, 0.6934], ["Ga", 0.5867, 0.9045, 0.9315], ["Ga", 0.2571, 0.8192, 0.8093], ["Ga", 0.5229, 0.7017, 0.6632], ["Tm", 0.0312, 0.8617, 0.9377], ["O", 0.3454, 0.5944, 0.8517], ["Ga", 0.1235, 0.1186, 0.8396], ["O", 0.4289, 0.7743, 0.9109], ["O", 0.0026, 0.0155, 0.96], ["O", 0.3961, 0.6119, 0.7426], ["O", 0.8408, 0.3822, 0.9123]]}, "definitions": "The barrier for holes is the channel's valence edge less the insulator's, and that for electrons is the insulator's conduction edge less the channel's. By our own rule, the glass's valence edge passes over one filled level for every 20 anions, which in oxides usually puts it 0.2 to 0.7 eV under the highest, and with nitrogen can put it further. Its conduction edge passes over up to as many empty levels that are spread over fewer than ten atoms.", "run_times": ["r²SCAN and HSE06 on the channel's crystal in our DFT code (4 atoms): 11 s on 16 vCPUs (Intel Xeon).", "melt, quench and vibrations of the glass with PET-MAD, 6 runs (115 atoms): 1,318 to 2,578 s each on 4 vCPUs (AMD EPYC, Intel Xeon).", "r²SCAN relaxation of the glass in our DFT code, 6 runs (115 atoms): 216 to 492 s each on 16 vCPUs (Intel Xeon).", "levels of the glass in our DFT code, once with HSE06 and twice with dielectric-dependent PBE0, 6 runs (115 atoms): 475 to 921 s each on 16 vCPUs (Intel Xeon).", "melt and quench of the insulator on the channel with PET-MAD, 10 runs (302 atoms): 955 to 1,987 s each on 16 vCPUs (AMD EPYC, Intel Xeon).", "r²SCAN relaxation of the stack in our DFT code, 10 runs (392 atoms): 526 to 2,134 s each on 16 vCPUs (Intel Xeon)."]}